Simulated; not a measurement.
{"formula": "YTaO4", "space_group": "P2/c", "property": "relaxed structure and ground state", "method": {"name": "r²SCAN", "program": "VASP 6.6.1", "in_general": "The crystal is relaxed with density functional theory in VASP, a plane-wave PAW code, using r²SCAN, a meta-GGA functional, with spin. DFT starts from a learned potential's guess (PET-MAD or PET-OMat) where that lies near the starting structure, and from the starting structure too where the guess goes far. A few collinear magnetic orders are tried wherever a moment survives, and the relaxation keeps the starting symmetry unless such an order lowers it. All this is at 0 K, for perfectly ordered crystals, without zero-point energy, spin–orbit coupling, a Hubbard U or long-range dispersion forces. VASP gives the energies, forces and stresses, and our own optimiser moves the atoms and the cell, with the stress corrected for the finite cutoff."}, "structure": {"cell": {"a": 5.118, "b": 5.467, "c": 5.306, "beta": 96.56}, "sites": [["Y", "2e", 0, 0.2331, 0.25], ["Ta", "2f", 0.5, 0.6934, 0.25], ["O", "4g", 0.251, 0.0847, 0.6001], ["O", "4g", 0.2688, 0.436, 0.9941]], "relaxed_in": "r²SCAN", "starting_structure": "a measured one from the Crystallography Open Database", "before_relaxation": {"space_group": "P2/c", "cell": {"a": 5.111, "b": 5.451, "c": 5.298, "beta": 96.45}, "sites": [["Y", "2e", 0, 0.2342, 0.25], ["Ta", "2f", 0.5, 0.6944, 0.25], ["O", "4g", 0.252, 0.084, 0.602], ["O", "4g", 0.268, 0.434, 0.989]]}}, "values": {"volume_Å3_per_atom": 12.29, "density_g_per_cm3": 7.52, "formation_energy_eV_per_atom": -3.566, "cohesive_energy_eV_per_atom": 7.44, "band_gap_eV": 4.58, "least_direct_gap_eV": 4.97, "magnetic_order": "none"}, "measured": ["Measured at an unlisted temperature: a = 5.111 Å, b = 5.451 Å, c = 5.298 Å and β = 96.45° (Brixner and Chen, Journal of the Electrochemical Society 130, 2435, 1983; COD 1535553). The relaxed volume is 0.6% larger. In the measured cell, the relaxed fractional coordinates put every atom within 0.03 Å of its measured place."], "notes_on_the_results": {"notes": ["Relaxed YTaO₄: space group P2/c, 12 atoms in the primitive cell, 12.29 Å³ per atom, 7.52 g/cm³", "Neighbours: Y has 8 O at 2.28 to 2.54 Å. Ta has 6 O (2 at 1.87, 2 at 1.98 and 2 at 2.20 Å). O1 has 1 Ta at 1.87 Å and 2 Y at 2.28 and 2.35 Å. O2 has 2 Ta at 1.98 and 2.20 Å and 2 Y at 2.32 and 2.54 Å. The shortest Ta–Ta distance is 3.39 Å, Y–Ta 3.49 Å and Y–Y 3.68 Å.", "Formation energy: −3.566 eV per atom, from hcp Y (space group P6_3/mmc, ferromagnetic in r²SCAN, unlike the real metal; the moments lower it by about 40 meV per atom), bcc Ta (space group Im-3m) and O₂ molecules.", "Magnetism: no moments survive from a start with parallel spins.", "Band gap (r²SCAN): 4.58 eV, indirect, from Γ to a point near k = (0.34, 0.5, 0.36). The least direct gap is 4.97 eV, at a point near k = (0.27, 0.3, 0.3). Here k is in the reciprocal axes of the conventional cell."]}, "run_times": {"this_calculation": ["VASP, r²SCAN single point, 2 runs (12 atoms): 98 s (150 k-points) and 3.0 min (36 k-points, spin-polarised, light settings) on 16 vCPUs.", "The learned potential PET-OMat, finite-difference Hessian to precondition DFT's relaxation (12 atoms): 10 s on 4 vCPUs (AMD EPYC).", "VASP, r²SCAN relaxation (12 atoms, 36 k-points, 2 steps): 65 s on 32 vCPUs (Intel Xeon).", "VASP, r²SCAN single point with band energies (12 atoms, 72 k-points, bands at 246 k-points): 4.7 min on 32 vCPUs (AMD EPYC).", "Together these used 4.3 vCPU-hours."]}}